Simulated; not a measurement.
{"formula": "YPdScSe3", "space_group": "Cmcm", "property": "electric field gradients and quadrupole couplings", "method": {"name": "r²SCAN", "program": "dft", "known_error": "In our tests on 74 crystals, 83 quadrupole couplings of various elements lay typically 10% from the measured ones, and within 25% four times in five, though small ones can be far off."}, "notes": ["The gradients are for atoms at rest. Vzz is the tensor's principal value of largest size. A coupling is the size of eQVzz/h, for the isotope's tabulated quadrupole moment Q (Stone, IAEA, INDC(NDS)-0833, 2021). A site's number counts its element's sites in the structure's order."], "caution": "Some of these results are doubtful; see the notes after them.", "values": {"sites": {"Y": {"Vzz_1e21_V_per_m2": 3.94, "asymmetry": 0.77}, "Pd": {"Vzz_1e21_V_per_m2": null}, "Sc": {"Vzz_1e21_V_per_m2": 0.89, "asymmetry": 0.87, "Vzz_axis": "at 63° to its shortest bond (to Se)", "isotope": "45Sc", "quadrupole_coupling_size_MHz": 4.75, "highest_NQR_line_MHz": 0.936}, "Se1": {"Vzz_1e21_V_per_m2": 7.94, "asymmetry": 0.79}, "Se2": {"Vzz_1e21_V_per_m2": 8.26, "asymmetry": 0.17}}}, "structure": {"cell": {"a": 3.865, "b": 13.064, "c": 10.003}, "sites": [["Y", "4c", 0, 0.2356, 0.25], ["Pd", "4c", 0, 0.5293, 0.25], ["Sc", "4a", 0, 0, 0], ["Se", "4c", 0, 0.8983, 0.25], ["Se", "8f", 0, 0.3527, 0.5538]], "relaxed_in": "r²SCAN", "starting_structure": "a calculated one from the Open Quantum Materials Database"}, "ground_state": {"method": "r²SCAN", "program": "dft", "energy_above_hull_meV_per_atom": 106, "magnetic_order": "none"}, "notes_on_the_results": {"notes": ["In 10²¹ V/m², Vzz comes out as +4.54 (asymmetry 0.23) at Pd. That isn't given as a value, since it's what is left of large parts that cancel, on which our codes have disagreed.", "Where the asymmetry is near 1, Vzz's sign and axis say little.", "The remaining notes are on the crystal's structure and ground state.", "In r²SCAN, a gap as narrow as this crystal's is often half the real one, or less."]}, "run_times": {"this_property": ["r²SCAN single point with electric field gradients (12 atoms, 160 k-points): 36 s on 4 vCPUs (Intel Xeon)."]}}